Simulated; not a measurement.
{"formula": "CoMnAlO4", "space_group": "P4_122", "property": "magnetic ordering temperature, exchange couplings and magnons", "method": {"name": "r²SCAN linear response, with a classical Monte Carlo", "program": "The DFT code and UppASD 6.0.2"}, "notes": ["The spins are turned slightly, with all the electrons free to relax, and the energy is mapped on E = −Σ J e·e over pairs of unit vectors, so a positive J favours parallel spins.", "In a ferrimagnet the Curie–Weiss temperature describes only the susceptibility far above the transition, and says little about the transition itself.", "The response leaves out the U with which the crystal was relaxed.", "The Curie–Weiss temperature is much rougher than an ordering temperature, and can have the wrong sign where couplings compete.", "A coupling's neighbours are the number of such pairs that an atom of its first site has, on average.", "The remaining notes are on the crystal's structure and ground state.", "In our tests on oxides, the gap in r²SCAN with a U missed measured ones by 0.5 eV on average, and was about as often too wide as too narrow.", "r²SCAN+U can choose the wrong magnetic order, or give one to a crystal that really has none."], "caution": "Some of these results are doubtful; see the notes after them.", "structure": {"cell": {"a": 5.731, "c": 8.635}, "sites": [["Co", "4c", 0.2484, 0.2484, 0.375], ["Mn", "4a", 0, 0.2575, 0], ["Al", "4b", 0.5, 0.2561, 0], ["O", "8d", 0.0379, 0.2567, 0.749], ["O", "8d", 0.2587, 0.4819, 0.9788]], "relaxed_in": "r²SCAN+U (U = 2.3 eV on Co and 1.7 eV on Mn)", "starting_structure": "a calculated one from the Open Quantum Materials Database"}, "values": {"curie_temperature_K": 139, "mean_field_temperature_K": 213, "curie_weiss_temperature_K": -296, "model_keeps_the_order": true, "magnon_bandwidth_meV": 41, "spin_wave_stiffness_meV_Å2": 335, "exchange_stiffness_pJ_per_m": 1.9, "mean_spins_with_what_they_induce_μB": {"Co": 2.96, "Mn": 3.96}, "chief_couplings": [{"pair": "Mn–Mn", "distance_Å": 3.0, "neighbours": 2, "spins": "parallel", "J_meV": -6.0}, {"pair": "Co–Mn", "distance_Å": 3.35, "neighbours": 2, "spins": "opposed", "J_meV": -10.0}, {"pair": "Co–Mn", "distance_Å": 3.41, "neighbours": 2, "spins": "opposed", "J_meV": -12.5}, {"pair": "Co–Mn", "distance_Å": 3.54, "neighbours": 2, "spins": "opposed", "J_meV": -9.9}, {"pair": "Co–Co", "distance_Å": 3.57, "neighbours": 2, "spins": "parallel", "J_meV": -1.4}, {"pair": "Co–Co", "distance_Å": 3.6, "neighbours": 2, "spins": "parallel", "J_meV": -2.6}]}, "ground_state": {"method": "r²SCAN+U", "program": "dft", "energy_above_hull_meV_per_atom": 16, "magnetic_order": "ferrimagnetic"}, "notes_on_the_results": {"notes": ["In this calculation it is an insulator, with a gap of 0.18 eV. That is judged on a k-mesh, between whose points so narrow a gap may close.", "All of one atom's couplings add up to: Co +54.7, Mn +55.2 meV. In such a sum each counts as positive where it favours this order. The model fades them out between 7 and 14 Å, and each sum is of the faded ones, though the chief couplings are given whole. In the model, parallel spins lie 67 meV per spin above this order, with the structure held.", "In the model this order is stable against every small turn, so no spiral, canting or other order lies lower.", "The magnons are from linear spin-wave theory without anisotropy. Their stiffness is the geometric mean of three principal values that run from 300 to 430 meV Å².", "The response is on a k-mesh of 108 points, with a smearing of 0.05 eV. The DFT code warned that this smearing is too wide for a gap on that mesh, so the couplings may be far from those at 0 K.", "With the same couplings, quantum spins that all had one S would have mean-field and Curie–Weiss temperatures (S + 1)/S times as large as these classical ones. But the model's moments differ in size, and if the real spins do too, no such factor holds.", "For Cr, Mn, Fe and Ni, r²SCAN's couplings are usually too strong (judging by Alaei et al., arXiv:2504.15764). Classical spins order too low, which partly hides that in the temperature."]}, "run_times": {"this_property": ["r²SCAN single point (28 atoms, 64 k-points, spin-polarised, light settings): 56 s on 4 vCPUs (AMD EPYC).", "r²SCAN single point with exchange couplings (28 atoms, 108 k-points, spin-polarised): 8.2 min on 16 vCPUs (Intel Xeon).", "UppASD, classical Heisenberg Monte Carlo temperature scan with the model's ground state and spin waves (8 spins and 1,312 couplings per cell, supercells of some thousands of spins): 3.0 min on 2 vCPUs (AMD EPYC).", "Together these used 2.4 vCPU-hours."]}}